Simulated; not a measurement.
{"formula": "Na3Sc2InO6", "space_group": "C2/m", "property": "Bader charges", "method": {"name": "r²SCAN, with Bader's analysis of the density", "program": "our DFT code", "known_error": "In our tests on over 100 crystals, our DFT code's and VASP's mean charges of an element differed by 0.01 e in the median, and by about 0.3 e at most, in perchlorates, where our DFT code's match a calculation with all the electrons."}, "notes": ["A Bader charge is not an oxidation state: in a salt it's usually smaller, and in an alloy it also counts how the atoms share the space.", "Our own script averages the atoms' charges, and gives any maximum of the density on a bond between two like atoms of a non-metal or metalloid to those atoms.", "The remaining notes are on the crystal's structure and ground state.", "The gap in r²SCAN is typically 20 to 30% too narrow, by our tests."], "values": {"mean_charges_e": {"Na": 0.86, "Sc": 2.07, "In": 1.87, "O": -1.43}, "mean_basin_volumes_Å3": {"Na": 7.9, "Sc": 8.4, "In": 11.9, "O": 15.1}}, "structure": {"cell": {"a": 5.511, "b": 9.544, "c": 5.73, "beta": 108.71}, "sites": [["Na", "2a", 0, 0, 0], ["Na", "4g", 0, 0.3337, 0], ["Sc", "4h", 0, 0.1667, 0.5], ["In", "2d", 0, 0.5, 0.5], ["O", "4i", 0.2276, 0, 0.7093], ["O", "8j", 0.2406, 0.329, 0.7084]], "relaxed_in": "r²SCAN", "starting_structure": "a calculated one from the Alexandria database"}, "ground_state": {"method": "r²SCAN", "program": "our DFT code", "energy_above_hull_meV_per_atom": 20, "magnetic_order": "none"}, "run_times": {"this_property": ["Our DFT code, r²SCAN single point with Bader charges (12 atoms, 256 k-points): 21 s on 4 vCPUs (Intel Xeon)."]}}